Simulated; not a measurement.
{"formula": "Bi2Ga2Al2O9", "space_group": "Pbam", "property": "lattice thermal conductivity", "of": {"temperature_K": 300}, "method": {"name": "the phonons' Boltzmann equation with three-phonon, four-phonon and isotope scattering, and wave-like tunnelling between branches, on forces from r²SCAN", "program": "The DFT code, phono3py 4.13 and FourPhonon 1.3, with our own scripts for the force constants", "known_error": "In our test of r²SCAN near 300 K on 44 crystals that are bonded in three dimensions, it lay typically 13% above single crystals' measured values and 50% above polycrystals', and one in ten was off by a factor of 2."}, "notes": ["The crystal is taken as perfectly ordered, and any mixing of its elements on one kind of site, as in a solid solution, would usually lower the conductivity, and greatly if their masses differ widely.", "The conductivity is a mean over directions, for the perfect lattice as it is at 0 K, whether or not that survives to this temperature.", "The force constants were fitted to the forces in 48 randomly displaced supercells, with Born charges found by perturbation theory with r²SCAN.", "The strongest bonds set the cubic forces' share, which says little of a loosely held atom.", "The carriers' medians are weighted by the heat that each mode carries, and that of the free path needn't be the product of the other two. These medians follow whichever modes still carry the heat, so more scattering can raise them.", "Branches are counted from the lowest at each wavevector.", "The phonons' mesh has 175 wavevectors, and a listed mode's share of the heat is that of all its equivalent wavevectors together. The modes nearest Γ also stand for the longer waves that the mesh misses, so their shares, and those of the lowest frequencies, depend on the mesh.", "Tunnelling between branches is in the conductivity, and is left out of the shares of the heat and of the medians.", "An element's sites are numbered in the order in which the structure lists them.", "Wavevectors q are in the reciprocal axes of the conventional cell.", "The vibrations are calculated without spin–orbit coupling, which can shift them with such heavy atoms.", "The remaining notes are on the crystal's structure and ground state.", "With spin–orbit coupling a gap in r²SCAN is usually too narrow, so it needn't be nearer the real one than the gap without."], "values": {"conductivity_W_per_m_K": 6.4, "conductivity_by_axis_W_per_m_K": {"a": 5.4, "b": 6.1, "c": 7.7}, "isotopically_pure_conductivity_W_per_m_K": 6.5, "conductivity_in_100_nm_grains_W_per_m_K": 3.8, "conductivity_by_axis_within_one_100_nm_grain_W_per_m_K": {"a": 3.0, "b": 3.4, "c": 5.0}, "frequency_below_which_heat_is_carried_in_100_nm_grains_cm-1": {"50%": 69, "90%": 272}, "percent_of_heat_by_the_lowest_three_branches_in_100_nm_grains": 44, "lattice_thermal_diffusivity_mm2_per_s": 2.6, "isochoric_heat_capacity_MJ_per_m3_K": 2.44, "heat_carriers": {"median_free_path_nm": 77, "median_speed_km_per_s": 2.6, "median_lifetime_ps": 26, "percent_of_heat_capacity_that_carries_half_the_heat": 0.53}, "frequency_below_which_heat_is_carried_cm-1": {"50%": 46, "90%": 196}, "percent_of_heat_by_frequency_cm-1": {"0 to 50": 54, "50 to 100": 22, "100 to 150": 4, "150 to 200": 10, "200 to 250": 3, "250 to 300": 2, "over 300": 5}, "percent_of_heat_by_branch": {"1": 23, "2": 26, "3": 16, "4": 4, "5": 1, "6": 3, "7 to 90": 27}, "modes_that_carry_the_most_heat": [{"branch": 3, "at": "q = (0, 0, 1/7)", "equivalent_wavevectors": 2, "frequency_cm-1": 46, "speed_km_per_s": 4.8, "lifetime_ps": 53, "percent_of_heat": 4.6}, {"branch": 3, "at": "q = (0, 1/5, 0)", "equivalent_wavevectors": 2, "frequency_cm-1": 41, "speed_km_per_s": 4.7, "lifetime_ps": 47, "percent_of_heat": 3.8}, {"branch": 1, "at": "q = (0, 1/5, 0)", "equivalent_wavevectors": 2, "frequency_cm-1": 27, "speed_km_per_s": 3.1, "lifetime_ps": 98, "percent_of_heat": 3.5}, {"branch": 2, "at": "q = (0, 0, 1/7)", "equivalent_wavevectors": 2, "frequency_cm-1": 27, "speed_km_per_s": 3.1, "lifetime_ps": 96, "percent_of_heat": 3.5}, {"branch": 2, "at": "q = (1/5, 0, 0)", "equivalent_wavevectors": 2, "frequency_cm-1": 30, "speed_km_per_s": 3.4, "lifetime_ps": 75, "percent_of_heat": 3.4}, {"branch": 2, "at": "q = (0, 1/5, 0)", "equivalent_wavevectors": 2, "frequency_cm-1": 29, "speed_km_per_s": 3.4, "lifetime_ps": 77, "percent_of_heat": 3.4}, {"branch": 3, "at": "q = (1/5, 0, 0)", "equivalent_wavevectors": 2, "frequency_cm-1": 40, "speed_km_per_s": 4.2, "lifetime_ps": 44, "percent_of_heat": 3.2}, {"branch": 1, "at": "q = (1/5, 1/5, 1/7)", "equivalent_wavevectors": 8, "frequency_cm-1": 38, "speed_km_per_s": 2.4, "lifetime_ps": 44, "percent_of_heat": 3.0}], "heat_capacity_weighted_anharmonic_linewidth_percent_of_frequency": 1.6, "cubic_forces_at_classical_thermal_displacements_percent_of_harmonic": 14, "four_phonon_percent_of_heat_carrying_phonons_scattering": 6, "tunnelling_percent_of_conductivity": 7}, "structure": {"cell": {"a": 7.843, "b": 8.255, "c": 5.833}, "sites": [["Bi", "4g", 0.1766, 0.3276, 0], ["Ga", "4e", 0, 0, 0.2614], ["Al", "4h", 0.1455, 0.6591, 0.5], ["O", "2d", 0, 0.5, 0.5], ["O", "4g", 0.1489, 0.0646, 0], ["O", "4h", 0.142, 0.0887, 0.5], ["O", "8i", 0.1272, 0.7863, 0.251]], "relaxed_in": "r²SCAN", "starting_structure": "a calculated one from the Alexandria database"}, "ground_state": {"method": "r²SCAN", "program": "dft", "energy_above_hull_meV_per_atom": 13, "magnetic_order": "none"}, "notes_on_the_results": {"notes": ["The conductivity would be 7% higher without four-phonon scattering, and unchanged in the relaxation-time approximation.", "Our own correction for the longest sound waves, which phono3py's mesh samples poorly, gives 18% of the conductivity.", "The grains' walls are taken to scatter every phonon. The conductivity in grains includes 0.45 W/(m K) of tunnelling, which was calculated again with the walls' scattering added to the modes' widths. The values by axis within one grain include tunnelling.", "Tunnelling isn't calculated again for the mean values without four-phonon scattering and with one isotope of each element, but is held at 0.45 W/(m K).", "By the fitted force constants, the lowest optical mode at Γ is 56 cm⁻¹, moving the atoms mostly along c, with 76% of its kinetic energy on Bi and 17% on O (12% on O1); and the lowest mode of the waves that double the cell, at q = (1/2, 0, 0), is 50 cm⁻¹, moving the atoms mostly along c, with 70% of its kinetic energy on Bi, 15% on O and 10% on Ga. A mode can be low because its atoms are heavy, so these shares needn't show which atom is held most loosely.", "A separate calculation of its harmonic spectrum, by frozen waves, found no imaginary mode at its own wavevectors.", "The remaining notes are on the crystal's structure and ground state.", "The crystal lies 13 meV per atom above another structure of this formula, one from the Materials Project in space group Pbam too but with its atoms arranged differently.", "Without spin–orbit coupling, a wide gap in r²SCAN of an oxide of Bi is typically within about 10% of the measured edge of absorption."]}, "run_times": {"this_property": ["Drawing of randomly displaced supercells: 3 s on 4 vCPUs (AMD EPYC).", "r²SCAN single point, 52 runs: from 11 s (90 atoms, 2×2×2 k-mesh) to 1.8 min (150 atoms, 2×2×2 k-mesh) on 16 vCPUs, summing to 27 min.", "r²SCAN DFPT permittivity and Born charges with their ground state (30 atoms, 24 k-points, further k-points of its own for the field's response): 20 s on 16 vCPUs (Intel Xeon).", "phono3py and FourPhonon, phonon Boltzmann transport with three-phonon scattering and randomly sampled four-phonon processes, after a fit of force constants to given forces (30 atoms, 175 three-phonon q-points): 6.5 min on 16 vCPUs (AMD EPYC).", "Together these used 9.1 vCPU-hours."]}}